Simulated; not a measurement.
{"formula": "Ni3Pa2O8", "space_group": "C2/m", "property": "magnetic ordering temperature, exchange couplings and magnons", "method": {"name": "r²SCAN+U (U = 2.4 eV on Ni) fit to collinear orders' energies, with a classical Monte Carlo", "program": "The DFT code and UppASD 6.0.2", "known_error": "On oxides and fluorides with a U it was mostly too low, and came within a quarter of the measured ordering temperature for 7 of 9 in our first test but only 1 of 11 in a second, where it gave 0.1 to 2 times the measured one, and it was far too high for a ferromagnetic iodide."}, "notes": ["These values belong to the calculated collinear order, which may well not be the real one, and another order would have others.", "The couplings are from the energies of collinear orders, with the relaxed crystal held. 25 runs were made, in cells of up to 26 atoms. The k-meshes have 30 to 60 points.", "The Curie–Weiss temperature is much rougher than an ordering temperature, and can have the wrong sign where couplings compete.", "A coupling's neighbours are the number of such pairs that an atom of its first site has, on average.", "With the same couplings, quantum spins S would have mean-field and Curie–Weiss temperatures (S + 1)/S times as large as these classical ones.", "With a U the couplings and magnons may still be too strong. Classical spins order too low, which can hide that in the temperature.", "An element's sites are numbered as they come in the structure.", "The values leave out spin–orbit coupling.", "The remaining notes are on the crystal's structure and ground state.", "Few compounds of Pa have been made, so a missing competing phase is likelier than usual.", "In our tests on oxides of divalent Mn or Ni, the gap in r²SCAN with a U was mostly too narrow, by up to 1.8 eV.", "With spin–orbit coupling a gap in r²SCAN+U is usually too narrow, so it needn't be nearer the real one than the gap without.", "r²SCAN+U can choose the wrong magnetic order, or give one to a crystal that really has none."], "caution": "Some of these results are doubtful; see the notes after them.", "structure": {"cell": {"a": 9.327, "b": 6.841, "c": 4.956, "beta": 91.13}, "sites": [["Ni", "2a", 0, 0, 0], ["Ni", "4h", 0, 0.2239, 0.5], ["Pa", "4i", 0.3066, 0, 0.0668], ["O", "4i", 0.1198, 0, 0.3304], ["O", "4i", 0.4416, 0, 0.7331], ["O", "8j", 0.1407, 0.2002, 0.8296]], "relaxed_in": "r²SCAN+U (U = 2.4 eV on Ni)", "starting_structure": "a calculated one from the Alexandria database"}, "values": {"neel_temperature_K": 12, "mean_field_temperature_K": 29, "curie_weiss_temperature_K": 17, "model_keeps_the_order": null, "magnon_bandwidth_meV": null, "mean_spins_with_what_they_induce_μB": {"Ni1": 2.0, "Ni2": 2.0}, "chief_couplings": [{"pair": "Ni1–Ni2", "distance_Å": 2.91, "neighbours": 4, "spins": "parallel", "J_meV": 1.52}, {"pair": "Ni1–Ni2", "distance_Å": 5.57, "neighbours": 4, "spins": "half opposed", "J_meV": 0.17}, {"pair": "Ni1–Ni2", "distance_Å": 5.65, "neighbours": 4, "spins": "half opposed", "J_meV": -0.04}, {"pair": "Ni1–Ni2", "distance_Å": 5.86, "neighbours": 4, "spins": "opposed", "J_meV": -0.07}, {"pair": "Ni2–Ni2", "distance_Å": 3.06, "neighbours": 1, "spins": "parallel", "J_meV": 2.94}, {"pair": "Ni2–Ni2", "distance_Å": 3.78, "neighbours": 1, "spins": "opposed", "J_meV": -1.85}, {"pair": "Ni2–Ni2", "distance_Å": 4.68, "neighbours": 2, "spins": "half opposed", "J_meV": -0.08}, {"pair": "Ni2–Ni2", "distance_Å": 4.96, "neighbours": 2, "spins": "parallel", "J_meV": -0.03}, {"pair": "Ni2–Ni2", "distance_Å": 5.83, "neighbours": 2, "spins": "parallel", "J_meV": 0.08}, {"pair": "Ni2–Ni2", "distance_Å": 6.23, "neighbours": 2, "spins": "opposed", "J_meV": 0.02}, {"pair": "Ni2–Ni2", "distance_Å": 6.75, "neighbours": 2, "spins": "half opposed", "J_meV": -0.45}]}, "ground_state": {"method": "r²SCAN+U", "program": "dft", "energy_above_hull_meV_per_atom": 128, "magnetic_order": "antiferromagnetic"}, "notes_on_the_results": {"notes": ["They are fitted to E = −Σ J e·e over pairs of unit vectors, so a positive J favours parallel spins. There are 16 couplings, out to 6.8 Å, which take in those of longer bonds. Of the couplings, 5 are too small to tell from none, and taken as none. The fit misses the energies by 0.03 meV per spin, where those energies span 5.8 meV per spin.", "All of one atom's couplings add up to: Ni1 +6.34, Ni2 +8.01 meV. In such a sum each counts as positive where it favours this order. In the model, parallel spins lie 1.6 meV per spin above this order, with the structure held.", "Cooled in UppASD, the model ends in a spiral or canted state, 0.02 meV per spin below this order. That gain is 0.4% of the cooled state's energy. In that state the Ni2–Ni2 pairs at 6.75 Å that are parallel in this order have a mean cosine of −0.12, and the Ni2–Ni2 pairs at 6.75 Å that are opposed in this order have a mean cosine of −0.12. The gain is under twice what the fit misses its own energies by, so it doesn't show which state is really lower.", "In a classical Monte Carlo (UppASD) the cooled state orders at 12 K, against 29 K in mean field. That state isn't the collinear order that was calculated, but is nearly level with it and has no net moment either, so its temperatures are taken for the crystal's. In one direction its order has next to no stiffness, since its layers or chains are hardly coupled or since couplings cancel, and a lone layer or chain of such spins never quite orders. So the Monte Carlo's figure is only an estimate: the temperature at which the order spreads across the finite sample that was simulated, or across one of its layers. Whether and where the real crystal orders would depend on its anisotropy and on quantum fluctuations, which are left out."]}, "run_times": {"this_property": ["r²SCAN+U single point, 18 runs (26 atoms, spin-polarised): from 23 s to 99 s (both of those: 32 k-points) on 16 vCPUs, summing to 16 min.", "r²SCAN+U single point, 7 runs (spin-polarised): from 77 s (13 atoms, 60 k-points) to 3.5 min (26 atoms, 30 k-points) on 4 vCPUs (Intel Xeon), summing to 17 min.", "UppASD, classical Heisenberg Monte Carlo temperature scan with the model's ground state (6 spins and 56 couplings per cell, supercells of some thousands of spins): 16 s on 16 vCPUs (Intel Xeon).", "Together these used 5.4 vCPU-hours."]}}